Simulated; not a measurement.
{"formula": "TiCoRh4Zn2", "space_group": "P4/mmm", "property": "magnetocrystalline anisotropy and orbital moments", "method": {"name": "r²SCAN with spin–orbit coupling, in the projected form, by second variation, summed by tetrahedra", "program": "dft", "known_error": "On 20 ferromagnetic metals in our tests, given their measured structures and orders, it had the measured easy direction for 16 and the anisotropy constant within a factor of two for 10, but another order can reverse its sign. r²SCAN has no unique form for spins that can tilt. On 60 random magnets with small cells, in the DFT code but with smearing, older PAW data and coarser k-meshes, the spin–orbit part in its multicollinear form, which we trust less, differed from the projected form's by a median of 21%, and had the other sign for 6. In the projected form, second variation came within 10% of self-consistent runs for 56 of the 58 of those that had both."}, "notes": ["The anisotropy is for 0 K, and includes the dipolar energy. We haven't tested the orbital moments against measurements.", "The remaining notes are on the crystal's structure and ground state.", "r²SCAN puts the magnetic metals Cr, Fe and Co too low in energy beside many of their compounds, so one that has been made can seem unstable, most of all where that element is among its competing phases.", "r²SCAN can give a metal moments that are too large, or that the real one lacks, and can choose the wrong order."], "values": {"anisotropy_constant_MJ_per_m3": 0.79, "anisotropy_energy_meV_per_magnetic_atom": 0.53, "easy_axis": "c", "direction_is_clear_of_the_k_point_error": true, "orbital_moments_μB": {"spins along c": {"Co": 0.073, "Rh": 0.029}, "spins along a": {"Co": 0.072, "Rh": 0.024}}}, "structure": {"cell": {"a": 4.239, "c": 6.005}, "sites": [["Ti", "1a", 0, 0, 0], ["Co", "1d", 0.5, 0.5, 0.5], ["Rh", "4i", 0, 0.5, 0.2544], ["Zn", "1b", 0, 0, 0.5], ["Zn", "1c", 0.5, 0.5, 0]], "relaxed_in": "r²SCAN", "starting_structure": "a calculated one from the Open Quantum Materials Database"}, "ground_state": {"method": "r²SCAN", "program": "dft", "energy_above_hull_meV_per_atom": 38, "magnetic_order": "antiferromagnetic"}, "notes_on_the_results": {"notes": ["In the calculated order, spins are parallel out to 4.24 Å, and opposed in 1/3 of the Co–Co pairs at 6.00 Å and in all at 7.35 Å. The real crystal's pattern can be another.", "Spin–orbit coupling is added to the collinear state by second variation. In r²SCAN the spin moments within atomic spheres are Co ±2.43, Rh ±0.33 μB. The magnetic atoms are taken to be those of Co.", "The easy axis is c. Spins at right angles to it, along a, cost 0.53 meV per magnetic atom more, so K = 0.79 MJ/m³, to within about 0.05 from the k-points and how they are summed.", "In meV per magnetic atom, the energy along a less that along c is made of +0.57 from spin–orbit coupling in second variation with smearing, +0.02 from removing the smearing and −0.05 from the dipolar fields between the atoms (without a sample's shape). Half the change in each element's spin–orbit energy is Ti +0.00, Co +0.04, Rh +0.47, Zn +0.02. That splits what two elements cause together equally between them, and would add up to the first part if second order were exact.", "Orbital moments are means over a site's atoms, projected on orthogonalised (Löwdin) atomic orbitals, in second variation, and positive where parallel to the atom's spin.", "The dipolar part is summed over the spin density of the run without spin–orbit coupling. It leaves out each atom's field on itself, taking an atom to be all the points that lie nearest to it.", "In its projected form, r²SCAN sees the spin density only along the direction that is being tested, so a tilt of the spins away from that direction has no exchange field.", "The finest k-mesh has 1,944 points. The directions' energies are summed on it by tetrahedra, which have no smearing but converge more slowly with the k-mesh. The density, the spin and orbital moments and the elements' shares have a Gaussian smearing of 0.1 eV. The PAW data and the cutoff, of 561 eV, are the defaults of the DFT code."]}, "run_times": {"this_property": ["r²SCAN single point (16 atoms, 243 k-points, spin-polarised): 47 s on 4 vCPUs (Intel Xeon).", "NumPy and SciPy, dipolar sum over the spin density: 11 s on 4 vCPUs (Intel Xeon).", "r²SCAN single point with force-theorem magnetic anisotropy, continued from the converged state (16 atoms, 243 k-points, 1,944-point k-mesh for the non-self-consistent bands, spin-polarised): 7.0 min on 4 vCPUs (Intel Xeon).", "Together these used 32 vCPU-minutes."]}}